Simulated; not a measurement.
{"formula": "K2BrClF8", "space_group": "Immm", "property": "spin–orbit splittings at the band edges", "method": {"name": "r²SCAN with spin–orbit coupling", "program": "dft", "known_error": "In our tests on 11 semiconductors with no atom heavier than tellurium, r²SCAN's split-off energies were typically 5% under the measured ones (in Carrier and Wei, arXiv:cond-mat/0403409), while its gaps are usually too narrow, and its spin splittings have had only one test against measurement (Sakano et al., arXiv:1205.3005)."}, "notes": ["The bands, and so the gap, were made self-consistent with spin–orbit coupling, with no atom moved.", "The crystal has an inversion, which with time reversal keeps every level twofold, so no band's spins are split.", "Coordinates of k are in the reciprocal axes of the conventional cell.", "The remaining notes are on the crystal's structure and ground state.", "The gap of a halide in r²SCAN is typically 25 to 35% too narrow, by our tests."], "values": {"r²SCAN_gap_without_the_coupling_eV": 3.57, "r²SCAN_gap_with_the_coupling_eV": 3.57, "valence_top_at": "Γ", "conduction_bottom_at": "zone-boundary point k = (0, 0, 1)", "valence_spin_splitting_meV": 0, "valence_spin_splitting_coefficient_α_eV_Å": 0, "conduction_spin_splitting_meV": 0, "conduction_spin_splitting_coefficient_α_eV_Å": 0}, "structure": {"cell": {"a": 5.184, "b": 6.443, "c": 11.385}, "sites": [["K", "4i", 0, 0, 0.2869], ["Br", "2b", 0, 0.5, 0.5], ["Cl", "2d", 0.5, 0, 0.5], ["F", "4h", 0, 0.2052, 0.5], ["F", "4j", 0.5, 0, 0.1686], ["F", "8l", 0, 0.3025, 0.1142]], "relaxed_in": "r²SCAN", "starting_structure": "a calculated one, made by putting other elements into a structure from the Materials Project or the Crystallography Open Database and relaxing it with the learned potential PET-OMat"}, "ground_state": {"method": "r²SCAN", "program": "dft", "energy_above_hull_meV_per_atom": 26, "magnetic_order": "none"}, "notes_on_the_results": {"notes": ["Without the coupling, neither edge is a threefold level that lies clear of the other bands, so no split-off energy is given."]}, "run_times": {"this_property": ["r²SCAN+SOC single point with band energies (12 atoms, 48 k-points, with a search for the band edges over many further k-points): 4 s on 16 vCPUs (AMD EPYC)."]}}